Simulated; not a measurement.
{"formula": "YSc3Ga2", "space_group": "Immm", "property": "magnetic ground state among collinear orders", "method": {"name": "r²SCAN", "program": "dft", "known_error": "On metals with no moment on V to Ni or in an f shell in our tests, it told rightly whether a magnet has a net moment or is an antiferromagnet in 4 of 7, gave moments to 7 of 18 that have no magnetic order, and made weak magnets' moments several times too large. Its competing phases and elements may have used any of our builds. Put on one zero, their energies agreed within 0.13 meV per atom in nine of ten, but about one magnetic run in fifty ended in another state."}, "notes": ["The moments are spins alone, and a site's is that within a sphere whose radius is about 0.4 of its atom's shortest bond.", "A label such as Sc2 counts that element's sites, in the structure's order."], "caution": "Some of these results are doubtful; see the notes after them.", "values": {"magnetic_order": "ferromagnetic", "kind_of_order_is_decided_in_this_method": true, "net_moment_μB_per_formula_unit": 1.25, "magnetisation_T": 0.11, "site_moments_μB": {"Y": 0.16, "Sc2": 0.23}, "spin_polarisation_at_fermi_level_percent": -1, "list_of_orders": [{"order": "parallel spins", "energy_meV_per_magnetic_atom": 0}, {"order": "spins opposed in all of the Y–Y pairs at 3.60 Å (0.1 μB on Y)", "energy_meV_per_magnetic_atom": 6.7}, {"order": "no moments", "energy_meV_per_magnetic_atom": 18.6}]}, "structure": {"cell": {"a": 4.31, "b": 8.952, "c": 14.275}, "sites": [["Y", "4i", 0, 0, 0.1262], ["Sc", "4g", 0, 0.3321, 0], ["Sc", "8l", 0, 0.1944, 0.3274], ["Ga", "4h", 0, 0.356, 0.5], ["Ga", "4j", 0.5, 0, 0.2887]], "relaxed_in": "r²SCAN", "starting_structure": "a calculated one from the Alexandria database"}, "ground_state": {"method": "r²SCAN", "program": "dft", "energy_above_hull_meV_per_atom": 93}, "notes_on_the_results": {"notes": ["By their coarse meshes of k-points, the list's energies can be several meV off.", "The polarisation is averaged over about 0.1 eV, and is negative since it favours the minority spin.", "Another structure of this formula, one from Alexandria in space group Pmc2_1, lies 63 meV per atom below the crystal.", "DFT often gives a metal weak moments that the real one lacks, so this one's may not be real.", "This is the lowest state found from 18 collinear starts. The list's distances and energies, per magnetic atom, are from rougher runs with fewer k-points, on the structure relaxed from parallel spins. With the two compared states relaxed and with the full k-points, the best other state lies 6.0 meV per magnetic atom higher. The atoms that count as magnetic here are all of the Y and 2/3 of the Sc."]}}